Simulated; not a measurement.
{"formula": "CaYRhGe2", "space_group": "C2/m", "property": "band gap", "method": {"name": "HSE06, without phonons or spin–orbit coupling", "program": "dft", "known_error": "In our tests HSE06 closed several narrow gaps, of up to 0.3 eV, and an optical one of 0.75 eV. A zero can also be false where the real crystal has a lower symmetry."}, "values": {"band_gap_eV": 0.0}, "structure": {"cell": {"a": 10.657, "b": 4.259, "c": 10.418, "beta": 117.36}, "sites": [["Ca", "4i", 0.0046, 0, 0.3315], ["Y", "4i", 0.1863, 0, 0.1163], ["Rh", "4i", 0.2775, 0, 0.6575], ["Ge", "4i", 0.3459, 0, 0.4415], ["Ge", "4i", 0.4798, 0, 0.1128]], "relaxed_in": "r²SCAN", "starting_structure": "a calculated one from the Open Quantum Materials Database"}, "ground_state": {"method": "r²SCAN", "program": "dft", "energy_above_hull_meV_per_atom": 49, "band_gap_eV": 0.0, "magnetic_order": "none"}, "run_times": {"this_property": ["HSE06 single point with band energies (10 atoms, 100 k-points, bands at 12 k-points): 38 s on 16 vCPUs (AMD EPYC)."]}}